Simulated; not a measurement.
{"formula": "CaFe2Ga2C", "space_group": "P4/mmm", "property": "altermagnetism and spin splitting", "method": {"name": "r²SCAN", "program": "dft", "known_error": "Its classing of a given order agreed with a second analysis for all 137 antiferromagnets in our tests, so it is as sure as the calculated order and structure."}, "notes": ["In the calculated order, spins are opposed in half of the Fe–Fe pairs at 2.76 Å and in all at 3.90 Å. The real crystal's pattern can be another.", "The remaining notes are on the crystal's structure and ground state.", "r²SCAN puts the magnetic metals Cr, Fe and Co too low in energy beside many of their compounds, so one that has been made can seem unstable, most of all where that element is among its competing phases.", "r²SCAN can give a metal moments that are too large, or that the real one lacks, and can choose the wrong order."], "caution": "The crystal's structure or ground state is in some doubt; see the notes after the results.", "structure": {"cell": {"a": 3.898, "c": 5.661}, "sites": [["Ca", "1a", 0, 0, 0], ["Fe", "2e", 0, 0.5, 0.5], ["Ga", "2h", 0.5, 0.5, 0.2236], ["C", "1b", 0, 0, 0.5]], "relaxed_in": "r²SCAN", "starting_structure": "a calculated one from the Alexandria database"}, "values": {"is_altermagnet": false, "largest_spin_moment_within_a_sphere_μB": 1.99, "best_other_order_less_best_altermagnet_meV_per_magnetic_atom": -81}, "ground_state": {"method": "r²SCAN", "program": "dft", "energy_above_hull_meV_per_atom": 168, "magnetic_order": "antiferromagnetic"}, "notes_on_the_results": {"notes": ["It isn't an altermagnet, since a translation takes one spin's atoms to the other's, which makes the two spins' bands the same at every k-point. Of the orders that were searched, the best altermagnet lies 81 meV per Fe higher. That compares the best order of each sort on the structure and k-points of the search's rougher runs, and so leaves out what each gains by relaxing.", "The remaining notes are on the crystal's structure and ground state.", "In its magnetic order, a distortion strains the crystal by up to 1.3%, which is averaged out in the structure that is given."]}}